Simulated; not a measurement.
{"formula": "Y4GeTe4", "space_group": "C2/m", "property": "point defect", "of": {"defect": "N on Te's site", "site": ["Te", "4i", 0.3987, 0, 0.5952]}, "method": {"name": "HSE06 supercell at one k-point, with the atoms held where r²SCAN+rVV10 left them after a search in PBEsol, and corrected for its size", "program": "VASP 6.6.1, with our DFT code for the band gap and the permittivities, and pydefect 0.10.1 for the correction", "known_error": "Only two deep acceptors' levels were checked, which were 0.06 and 0.13 eV deeper than measured; those tests had no host whose gap r²SCAN closes."}, "notes": ["Only the nearest neighbours are listed, so longer bonds may be left out."], "caution": "Some of these results are doubtful; see the notes after them.", "values": {"host_band_gap_eV": 0.17, "stable_charges": [0, -1], "further_charges_may_be_stable": true, "transition_levels": [{"charges": "0/-1", "above_valence_band_eV": null, "below_conduction_band_eV": null}]}, "structure": {"cell": {"a": 14.326, "b": 4.29, "c": 10.53, "beta": 120.02}, "sites": [["Y", "4i", 0.1922, 0, 0.2917], ["Y", "4i", 0.4102, 0, 0.0944], ["Ge", "2a", 0, 0, 0], ["Te", "4i", 0.1945, 0, 0.7979], ["Te", "4i", 0.3987, 0, 0.5952]], "relaxed_in": "r²SCAN+rVV10", "starting_structure": "a guess, made by putting other elements into another crystal's structure, and relaxing or resizing it with learned potentials"}, "ground_state": {"method": "r²SCAN+rVV10", "program": "our DFT code", "energy_above_hull_meV_per_atom": 0, "magnetic_order": "none"}, "notes_on_the_results": {"notes": ["Charges from +1 to −1 were calculated, in a supercell of 54 atoms whose images lie 11.3 Å apart. There, at one mean-value k-point, away from Γ, VASP relaxed twelve defect structures with PBEsol, and then, with r²SCAN+rVV10, the best at each charge that the defect held. A relaxation stops, often at its first step in the second functional, once it is predicted to gain under 4 meV more in the first or 8 meV in the second, and that gain is counted. One that runs out of steps may have up to 50 meV left. The size correction (after Kumagai and Oba) uses a static permittivity of 17 to 24 by axis, from our DFT code's perturbation theory with r²SCAN. That functional gives this crystal next to no gap, so the permittivity is a rough one, from a coarse k-mesh that avoids the points of high symmetry. Of two sites it is on the one that is lowest at a charge of −1, by 0.59 eV in PBEsol. Its other charges were started only there, and on another site its levels may differ.", "VASP then ran HSE06 on two of the defect's structures and on the perfect cell, with the atoms held. Those are the states that were stable in r²SCAN or might become so, and the hybrid hasn't tested any other charge. The valence-band top is the perfect cell's highest level, moved by r²SCAN's step from its k-point to the true top, and the gap of 0.2 eV is HSE06's by our DFT code. Spin–orbit coupling is left out, and may narrow that gap by up to a few tenths of an eV.", "As the Fermi level rises through the gap, the defect's charge goes from 0 to −1. (0/−1) isn't settled: at a charge of 0, not every starting structure settled in the search for a distortion that traps its hole. It isn't known whether the defect can turn positive.", "Counting from the valence-band top, the study from r²SCAN+rVV10's energies, in the same gap, has (0/−1) not settled.", "At a charge of −1, it has 3 Y at 2.16 Å, where Te had 4 Y at 3.04 to 3.08 Å (of which 1 Y is now 3.92 Å away), and lies 1.1 Å off the site.", "In HSE06 some of the charge is in a band at a charge of 0, so that state is left out.", "These further numbers aren't settled. A state at a charge of 0 isn't counted, since some of the charge is in a band. If it is counted, then by HSE06's own states, at 0 and −1, (0/−1) lies 0.20 eV inside the valence band. The energy of so spread a hole depends on the cell. At its one k-point, the perfect crystal's highest filled level lies 0.43 eV below the valence-band top, and the hole gains up to 0.08 eV by exchange with itself.", "In r²SCAN+rVV10 the crystal's bands meet or nearly do, so its step to the valence-band top is rough.", "The remaining notes are on the crystal's structure and ground state.", "The ground state's bands, in r²SCAN+rVV10, touch or overlap only slightly, and that functional can close a real gap."]}, "run_times": {"this_property": ["Our DFT code, r²SCAN single point (9 atoms, 36 k-points): 16 s on 4 vCPUs (Intel Xeon).", "Our DFT code, r²SCAN single point (9 atoms, 300 k-points): 16 s on 16 vCPUs (Intel Xeon).", "Our DFT code, r²SCAN single point with band energies, 2 runs (9 atoms, 180 k-points): 9 s (bands at 27 k-points) and 21 s (bands at 233 k-points) on 16 vCPUs.", "Our DFT code, r²SCAN single point with band energies (9 atoms, 81 k-points, bands at 4 k-points): 22 s on 4 vCPUs (Intel Xeon).", "Our DFT code, HSE06 single point with band energies, 2 runs (9 atoms, 81 k-points, bands at 5 k-points): 3.5 to 4.8 min each on 16 vCPUs.", "Our DFT code, r²SCAN DFPT permittivity and Born charges with their ground state (9 atoms, 30 k-points): 2.5 min on 16 vCPUs (Intel Xeon).", "Our DFT code, r²SCAN DFPT Γ-point phonons with their ground state (9 atoms, 30 k-points): 4.7 min on 16 vCPUs (AMD EPYC).", "pydefect, finite-size charge corrections, 11 runs: 2 to 3 s each on 4 vCPUs, summing to 31 s.", "Its runs, timed or not, include those on the perfect crystal, and the semilocal search for the defect's structures."]}}